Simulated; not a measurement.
{"formula": "Ca2Ir3Ge4", "space_group": "Cmce", "property": "optical response and colour of a metal", "method": {"name": "r²SCAN", "program": "dft", "known_error": "In our tests on 21 metals, its reflectance near 633 nm missed the measured one by 4 percentage points in the median, but by 19 to 28 in copper, TiN and AuAl₂, and in an earlier test by 38 in VN."}, "notes": ["The spectrum is that of independent particles, without local fields or spin–orbit coupling. The free electrons' damping isn't calculated, but taken as 0.1 eV. The transitions between bands are smeared by 0.1 eV, and their lifetimes, which would smooth peaks and dips, are left out.", "A reflectance is a flat surface's at normal incidence, and the colour is that of its mirror reflection in daylight. They and ε are means over polarisations. The film is free-standing and has that mean ε, and the sunlight is AM1.5G. The sphere is far smaller than the wavelength, and a value for a range is a mean over photon energy.", "The lowest plasmon is taken as the first energy at which ε₁ rises through zero with an ε₂ under 2, or under 5 if that zero is sharp. The strongest peak of energy loss can lie far higher. Over 8 eV ε₁ often grazes zero, so the plasmon can be many eV wide, and another zero could have counted. Its energy hasn't been tested against measurement."], "values": {"unscreened_plasma_energy_of_free_electrons_eV": 3.08, "least_unscreened_plasma_energy_over_polarisations_eV": 2.25, "polarisation_of_plasmon_and_onset": "along b", "lowest_plasmon_eV": 17.65, "interband_onset_eV": null, "reflectance_percent": {"450 nm": 44, "550 nm": 49, "633 nm": 50, "650 nm": 50}, "permittivity_at_633_nm": {"ε1": 1.3, "ε2": 15}, "interband_ε2": {"0.5 eV": 70, "0.75 eV": 47, "1 eV": 37, "1.25 eV": 28, "1.5 eV": 17, "2 eV": 15, "3 eV": 10, "5 eV": 9.3}, "colour_CIELAB": {"L*": 75, "a*": -2, "b*": 5, "C*": 5}, "sunlight_absorbed_by_an_opaque_piece_percent": 44, "daylight_through_a_10_nm_film_percent": 29, "width_of_hyperbolic_range_eV": 0.0, "absorption_of_a_small_sphere_in_water_um2_per_um3": {"400 to 700 nm": 18, "700 to 1350 nm": 6.3}, "mean_interband_ε2_from_800_to_2500_nm": 37}, "structure": {"cell": {"a": 5.674, "b": 15.029, "c": 7.41}, "sites": [["Ca", "8f", 0, 0.1097, 0.4037], ["Ir", "4a", 0, 0, 0], ["Ir", "8e", 0.25, 0.2761, 0.25], ["Ge", "8e", 0.25, 0.4401, 0.25], ["Ge", "8f", 0, 0.185, 0.0275]], "relaxed_in": "r²SCAN", "starting_structure": "a calculated one from the Alexandria database"}, "ground_state": {"method": "r²SCAN", "program": "dft", "energy_above_hull_meV_per_atom": 92, "magnetic_order": "none"}, "notes_on_the_results": {"notes": ["The free electrons' plasma energy is 3.08 eV (2.3 along a, 3.5 along b and 3.4 along c). The plasmon is given for light polarised along b, where the crystal conducts best. That polarisation's ε₁ first rises through zero at 1.55 eV, but with an ε₂ of 14 that is too damped to count as a plasmon. The lowest zero that is sharp, or has little loss, is the plasmon at 17.65 eV.", "For light polarised along b, the ε₂ of the transitions between bands is already over 1 at 0.3 eV, the lowest energy that is looked at, so no onset is given. A clear window, in which it stays under 1 just above the plasmon, is looked for only where the plasmon lies under 5 eV.", "At 633 nm, by axis, ε is 5.7 + 15i along a, 4.7 + 16i along b and −6.4 + 13i along c. Depending on the polarisation, it reflects 44% along a, 46% along b and 59% along c, a contrast of 15 points.", "The absorption of a small sphere of it in water has no strong, clear peak between 0.5 and 5 eV, but rises to 46 μm² per μm³ by 5 eV. The sphere's plasmon needs ε₁ near −3.5 and a small ε₂.", "From 4.62 eV to 6.84 eV, ε₁ is negative for one polarisation and positive for another, and that is the widest of several such stretches. But to count as hyperbolic it has to be larger in size than ε₂ in both, and no such range is 0.05 eV wide. Within that stretch it comes nearest at 6.42 eV, where ε is −0.66 + 7.2i along a, 1.6 + 8.2i along b and −1.5 + 8.0i along c."]}, "run_times": {"this_property": ["r²SCAN single point with independent-particle optics (18 atoms, 192 k-points, 96-point k-mesh for the optics, 272 bands, k·p interpolation between the k-points): 93 s on 16 vCPUs (Intel Xeon)."]}}